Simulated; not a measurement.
{"formula": "TlCl", "space_group": "Pm-3m", "property": "relaxed structure and ground state", "method": {"name": "PBEsol", "program": "dft", "in_general": "The crystal is relaxed with density functional theory in a plane-wave PAW code, using PBEsol, a GGA functional, with spin. DFT starts from a learned potential's guess (PET-MAD or PET-OMat) where that lies near the starting structure, and from the starting structure too where the guess goes far. A few collinear magnetic orders are tried wherever a moment survives, and the relaxation keeps the starting symmetry unless such an order lowers it. All this is at 0 K, for perfectly ordered crystals, without zero-point energy, spin–orbit coupling, a Hubbard U or long-range dispersion forces.", "caveats": ["Spin–orbit coupling, which is left out, may narrow this gap. In our tests on 202 insulators with thallium, pooled over methods from PBE and r²SCAN to hybrids and G₀W₀, it took 0.15 eV off the gap in the median, and up to 1.0."]}, "structure": {"cell": {"a": 3.769}, "sites": [["Tl", "1a", 0, 0, 0], ["Cl", "1b", 0.5, 0.5, 0.5]], "relaxed_in": "PBEsol", "starting_structure": "a measured one from the Crystallography Open Database", "before_relaxation": {"space_group": "Pm-3m", "cell": {"a": 3.834}, "sites": [["Tl", "1a", 0, 0, 0], ["Cl", "1b", 0.5, 0.5, 0.5]]}}, "values": {"volume_Å3_per_atom": 26.77, "density_g_per_cm3": 7.44, "formation_energy_eV_per_atom": -0.969, "band_gap_eV": 1.79, "least_direct_gap_eV": 1.79, "magnetic_order": "none"}, "measured": ["Measured at an unlisted temperature: a = 3.834 Å (Wyckoff, Crystal Structures, volume 1, 1963; COD 9008794). That cell is probably in the old kX units, and so may be 0.2% too short. The relaxed volume is 5.0% smaller."], "notes_on_the_results": {"notes": ["Relaxed TlCl: space group Pm-3m, 2 atoms in the primitive cell, 26.77 Å³ per atom, 7.44 g/cm³", "Neighbours: Tl has 8 Cl at 3.26 Å and 6 Tl at 3.77 Å [TlCl₈ cube]. Cl has 8 Tl at 3.26 Å.", "Formation energy: −0.969 eV per atom, from hcp Tl (space group P6_3/mmc) and Cl₂ molecules.", "Magnetism: no moments survive from a start with parallel spins.", "Band gap (PBEsol): 1.79 eV, direct, at X. Spin–orbit coupling, which is left out, may narrow this gap. In our tests on 202 insulators with thallium, pooled over methods from PBE and r²SCAN to hybrids and G₀W₀, it took 0.15 eV off the gap in the median, and up to 1.0."]}, "run_times": {"this_calculation": ["The learned potential PET-MAD, first guess at the structure, which DFT may not use (2 atoms): 14 s on 4 vCPUs (AMD EPYC).", "PBEsol single point (2 atoms, 256 k-points, spin-polarised): 2 s on 4 vCPUs (Intel Xeon).", "PBEsol relaxation, 2 runs (2 atoms): 2 s (256 k-points, 5 steps) and 2 s (686 k-points, 4 steps) on 4 vCPUs (Intel Xeon).", "PBEsol single point with band energies, 2 runs (2 atoms, 256 k-points): 1 s (bands at 74 k-points) and 1 s (bands at 16 k-points) on 4 vCPUs (Intel Xeon).", "Together these used 88 vCPU-seconds."]}}